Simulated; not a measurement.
{"material": "amorphous SiO₂/largely crystalline HfO₂ with an oxide layer of 50% Ag and 50% V", "family": "dipole layers between amorphous silica and largely crystalline hafnia", "design": {"dopant": "Ag", "codopant": "V", "share": 50}, "added_cations_1e14_per_cm2": {"Ag": 3.63, "V": 3.63}, "method": "Learned potentials made this structure. NEP89 quenched the two films, and PET-MAD relaxed them, and then, with every mass set to 25 u, melted the middle of the stack at 5000 K, held it at 3200 K for 4.5 ps, cooled it to 1400 K in 9 ps and then to 100 K, and relaxed it. r²SCAN at 500 eV (PAW, Γ point, dipole correction) then relaxed it for up to 12 steps, towards 0.12 eV/Å. Atoms tagged 0 stayed where the potentials put them, and those tagged 2 moved as one body. The undoped stacks' and crystalline oxides' values were calculated beforehand in the DFT code, with the same PAW files. A threshold shift is the vacuum step of a blank, which is the same stack with a layer of HfO₂, less this stack's.", "check_against_measurements": "This method missed its check: for six elements, differences between mean shifts were 0.32 V off, where 0.25 was allowed and predicting no change gives 0.44. That supports a large change's direction, and not its size. The other quantities are unchecked. No measured shift was compared for Ag. No measured shift was compared for V.", "limits": "There is no silicon channel, gate metal or fixed charge, and the layer was put at the interface by hand. The potentials have no explicit long-range electrostatics. PET-MAD's energies favour large dipoles more than r²SCAN's do, so it probably exaggerates differences between layers. The slab's free faces can set its gap. The melt's height is fixed by an assumed volume for each oxide, which the added thickness mostly repeats.", "note": "This is one small glass. Its step scatters from glass to glass by 0.6 to 1.2 V, depending on the layer, so only the mean of many is a prediction. A state's shares are as the DFT code divides it among the atoms, and another division would give other shares.", "zero_of_the_shifts": "The blank only adds HfO₂ to HfO₂, which should shift nothing, yet its vacuum step lies 0.26 ± 0.05 V from that of the stack with no layer, for an unknown cause. So the zero of these shifts is unsure by about that much, and those from the blank were mostly more negative than the measured ones.", "threshold_shift_of_all_cells_V": {"mean": -0.588, "standard_error": 0.077, "cells": 123, "mean_from_the_stack_with_no_layer": -0.32}, "r2SCAN": {"vacuum_step_hafnia_less_silica_eV": -0.155, "slab_gap_eV": 0.293, "highest_filled_state_shares": {"O": 0.4, "Si": 0.0, "Hf": 0.04, "V": 0.07, "Ag": 0.5}, "lowest_empty_state_shares": {"O": 0.28, "Si": 0.01, "Hf": 0.01, "V": 0.7, "Ag": 0.0}, "threshold_shift_V": -1.262, "largest_force_left_eV_per_angstrom": 0.063, "dopants": {"Ag": {"effective_coordination_number": 4.81, "oxygen_bond_angstrom": 2.392, "share_of_its_oxygens_on_Si": 0.17, "share_of_its_oxygens_on_Hf": 0.83}, "V": {"effective_coordination_number": 4.02, "oxygen_bond_angstrom": 1.747, "share_of_its_oxygens_on_Si": 0.24, "share_of_its_oxygens_on_Hf": 0.65}}, "Si_O_Si_bridges": 43, "oxygens_on_one_Si": 11, "O_O_bonds": 0}, "structure_from_the_learned_potentials": {"cell_angstrom": [10.5, 10.5, 29.0], "elements": "O O O O O O Si O O O O O Si Si O O Si O O Si O O Si Si O O O Si O Si Si O O O O O Si O O O Si O O Si Si Si O Si Si Si Si Si O O Si Si O O O O O Si O O Si O O O O O O O Hf O Hf Hf O Hf Hf Hf O Hf O O O O O O O Hf Hf O Hf Hf O O O O Hf O O O Hf O O O O Hf O O O O O Hf O O O Hf Hf Hf O Hf O O O Hf Hf O O O O O O O O O O Hf Hf O O O Hf O V O O O V Ag O O O O Ag Ag O O O Ag O O V V", "tags": "11011101000011110100001111110101011001101010001011111001111110011000000121112121222212212121211121221121211211122111211112222122112212222121112211111111111111111111", "positions_angstrom": [[0.226, 0.936, 14.485], [0.964, 3.632, 12.972], [5.738, 10.232, 6.175], [5.7, 7.248, 10.947], [8.925, 5.228, 16.351], [5.1, 2.222, 9.421], [6.43, 6.566, 7.404], [10.347, 5.69, 14.185], [1.25, 0.537, 7.288], [0.655, 1.933, 5.168], [3.642, 8.702, 6.614], [6.142, 5.999, 8.925], [4.821, 4.291, 11.715], [4.9, 6.436, 9.848], [10.057, 1.341, 9.029], [4.024, 0.612, 13.388], [0.728, 7.141, 7.804], [2.315, 2.025, 9.197], [9.621, 7.134, 5.258], [8.644, 1.46, 8.143], [10.139, 5.967, 7.562], [3.02, 0.403, 5.495], [10.28, 4.791, 15.594], [6.939, 0.288, 12.285], [7.274, 7.962, 12.879], [6.938, 1.586, 11.377], [9.641, 8.051, 11.438], [0.818, 5.208, 13.002], [0.461, 9.756, 5.063], [5.822, 8.233, 12.159], [0.999, 1.764, 8.325], [0.442, 5.794, 11.531], [2.16, 6.698, 7.152], [0.852, 7.386, 9.43], [6.238, 3.938, 10.962], [4.944, 6.432, 6.689], [1.363, 0.512, 5.672], [7.702, 2.468, 9.048], [5.931, 9.733, 11.585], [7.773, 0.113, 7.917], [3.78, 1.288, 9.365], [8.379, 9.39, 5.746], [1.737, 1.459, 12.654], [7.14, 9.61, 6.803], [4.124, 10.233, 6.553], [3.674, 7.267, 7.324], [3.956, 2.958, 12.052], [10.28, 2.947, 6.153], [0.536, 7.326, 11.014], [8.769, 8.626, 12.698], [3.282, 1.46, 12.239], [6.512, 2.559, 10.155], [10.361, 3.241, 15.155], [0.056, 8.493, 7.209], [9.87, 8.713, 5.756], [5.055, 0.383, 14.596], [4.682, 9.565, 15.449], [6.517, 0.374, 13.841], [2.35, 2.536, 15.069], [1.754, 8.049, 11.919], [5.112, 5.164, 13.047], [9.252, 5.818, 6.206], [8.962, 2.128, 6.691], [4.073, 5.254, 10.595], [0.968, 2.417, 14.182], [9.746, 4.379, 5.562], [3.961, 7.389, 8.919], [6.796, 8.162, 7.467], [7.65, 5.815, 6.611], [4.055, 0.388, 8.046], [0.745, 3.134, 7.468], [3.574, 0.641, 10.836], [5.202, 6.672, 22.407], [5.043, 4.236, 20.063], [3.653, 2.979, 16.454], [8.711, 5.778, 18.22], [5.202, 2.788, 23.88], [7.122, 8.202, 19.774], [3.452, 4.084, 23.51], [0.174, 9.738, 15.35], [1.702, 2.788, 23.883], [6.953, 9.335, 23.508], [10.452, 0.305, 22.122], [6.952, 2.834, 21.926], [6.833, 9.98, 19.027], [5.204, 8.04, 23.878], [5.202, 10.48, 23.932], [7.544, 4.672, 19.326], [3.45, 2.833, 21.926], [1.513, 5.406, 18.419], [3.452, 9.334, 23.508], [8.726, 1.82, 20.27], [6.95, 4.084, 23.51], [0.054, 2.765, 19.85], [4.087, 9.12, 18.189], [1.738, 6.844, 20.257], [3.452, 0.306, 22.118], [7.85, 2.278, 18.037], [8.7, 6.67, 22.408], [10.456, 8.085, 21.922], [2.934, 1.498, 18.011], [7.214, 0.426, 16.504], [10.452, 9.332, 23.509], [1.715, 1.486, 20.217], [3.453, 5.557, 22.121], [9.118, 9.46, 19.642], [5.1, 1.672, 20.339], [1.702, 6.67, 22.406], [8.468, 10.192, 12.218], [0.141, 1.202, 18.29], [3.103, 4.128, 18.001], [8.702, 8.039, 23.879], [8.702, 10.481, 23.937], [6.708, 2.984, 19.724], [6.357, 6.566, 15.186], [1.1, 5.145, 16.476], [10.453, 2.832, 21.928], [8.494, 0.325, 18.231], [10.496, 8.111, 19.839], [3.534, 3.052, 19.8], [9.446, 9.704, 16.837], [5.203, 1.421, 22.408], [3.453, 8.083, 21.924], [1.702, 5.23, 23.933], [5.202, 5.23, 23.935], [3.291, 8.502, 16.477], [1.702, 1.42, 22.41], [8.703, 2.789, 23.883], [7.256, 7.222, 18.049], [4.394, 8.072, 12.969], [8.698, 5.23, 23.936], [6.951, 5.556, 22.12], [10.472, 6.931, 18.256], [6.956, 8.085, 21.923], [1.702, 8.039, 23.877], [6.954, 0.308, 22.12], [1.703, 10.48, 23.936], [3.402, 7.987, 19.677], [10.451, 4.084, 23.512], [3.705, 6.949, 15.149], [5.24, 7.337, 20.186], [8.768, 6.941, 20.282], [8.704, 1.422, 22.411], [10.45, 5.556, 22.122], [5.013, 5.825, 14.721], [10.184, 4.333, 18.716], [1.736, 9.869, 16.889], [1.935, 8.596, 14.599], [6.75, 2.105, 16.569], [7.222, 8.552, 16.086], [5.432, 2.789, 17.81], [9.575, 8.651, 14.066], [7.349, 2.988, 15.408], [1.739, 4.053, 20.065], [10.439, 0.806, 11.578], [5.058, 0.517, 18.355], [1.695, 9.428, 19.506], [2.293, 5.974, 13.277], [2.904, 6.979, 17.937], [5.367, 5.588, 18.173], [5.008, 1.648, 15.61], [4.732, 4.518, 15.761], [1.658, 0.425, 18.487], [2.71, 7.65, 13.371]]}, "structure_after_r2SCAN": {"cell_angstrom": [10.5, 10.5, 29.0], "elements": "O O O O O O Si O O O O O Si Si O O Si O O Si O O Si Si O O O Si O Si Si O O O O O Si O O O Si O O Si Si Si O Si Si Si Si Si O O Si Si O O O O O Si O O Si O O O O O O O Hf O Hf Hf O Hf Hf Hf O Hf O O O O O O O Hf Hf O Hf Hf O O O O Hf O O O Hf O O O O Hf O O O O O Hf O O O Hf Hf Hf O Hf O O O Hf Hf O O O O O O O O O O Hf Hf O O O Hf O V O O O V Ag O O O O Ag Ag O O O Ag O O V V", "tags": "11011101000011110100001111110101011001101010001011111001111110011000000121112121222212212121211121221121211211122111211112222122112212222121112211111111111111111111", "positions_angstrom": [[0.498, 1.027, 14.513], [1.189, 3.689, 12.954], [5.738, 10.232, 6.175], [5.795, 7.34, 10.871], [9.203, 5.322, 16.315], [5.117, 2.298, 9.361], [6.43, 6.566, 7.404], [10.579, 5.769, 14.141], [1.25, 0.537, 7.288], [0.655, 1.933, 5.168], [3.642, 8.702, 6.614], [6.142, 5.999, 8.925], [4.96, 4.363, 11.707], [4.933, 6.489, 9.856], [10.056, 1.34, 9.012], [4.254, 0.656, 13.348], [0.728, 7.141, 7.804], [2.324, 2.014, 9.191], [9.621, 7.134, 5.258], [8.644, 1.46, 8.143], [10.139, 5.967, 7.562], [3.02, 0.403, 5.495], [10.555, 4.893, 15.564], [7.111, 0.362, 12.165], [7.451, 8.067, 12.766], [7.014, 1.682, 11.302], [9.825, 8.101, 11.401], [1.036, 5.263, 12.962], [0.461, 9.756, 5.063], [5.996, 8.337, 12.062], [0.999, 1.764, 8.325], [0.623, 5.827, 11.496], [2.16, 6.698, 7.152], [0.928, 7.412, 9.401], [6.327, 4.023, 10.874], [4.944, 6.432, 6.689], [1.363, 0.512, 5.672], [7.709, 2.519, 8.966], [6.11, 9.817, 11.444], [7.773, 0.113, 7.917], [3.818, 1.328, 9.342], [8.379, 9.39, 5.746], [1.948, 1.52, 12.657], [7.14, 9.61, 6.803], [4.124, 10.233, 6.553], [3.674, 7.267, 7.324], [4.144, 3.013, 12.064], [10.28, 2.947, 6.153], [0.71, 7.362, 10.999], [8.948, 8.733, 12.616], [3.484, 1.512, 12.233], [6.543, 2.632, 10.084], [10.642, 3.331, 15.167], [0.056, 8.493, 7.209], [9.87, 8.713, 5.756], [5.32, 0.445, 14.532], [4.963, 9.63, 15.385], [6.757, 0.4, 13.735], [2.65, 2.641, 15.014], [1.953, 8.072, 11.859], [5.336, 5.257, 12.997], [9.252, 5.818, 6.206], [8.962, 2.128, 6.691], [4.135, 5.325, 10.65], [1.233, 2.509, 14.192], [9.746, 4.379, 5.562], [3.961, 7.389, 8.919], [6.796, 8.162, 7.467], [7.65, 5.815, 6.611], [4.055, 0.388, 8.046], [0.745, 3.134, 7.468], [3.704, 0.693, 10.82], [5.543, 6.732, 22.303], [5.38, 4.297, 19.969], [3.986, 3.058, 16.382], [9.034, 5.881, 18.183], [5.542, 2.848, 23.777], [7.465, 8.312, 19.688], [3.793, 4.144, 23.407], [0.439, 9.796, 15.301], [2.043, 2.849, 23.779], [7.294, 9.395, 23.404], [10.793, 0.365, 22.018], [7.293, 2.894, 21.822], [7.156, 10.096, 18.96], [5.545, 8.1, 23.774], [5.543, 10.541, 23.829], [7.868, 4.743, 19.26], [3.791, 2.894, 21.822], [1.846, 5.481, 18.344], [3.793, 9.395, 23.404], [9.056, 1.873, 20.147], [7.291, 4.144, 23.406], [0.386, 2.842, 19.746], [4.392, 9.208, 18.106], [2.076, 6.911, 20.153], [3.793, 0.366, 22.015], [8.21, 2.39, 17.911], [9.041, 6.731, 22.304], [10.796, 8.145, 21.818], [3.263, 1.59, 17.945], [7.559, 0.522, 16.392], [10.793, 9.392, 23.406], [2.033, 1.532, 20.121], [3.794, 5.617, 22.017], [9.456, 9.544, 19.55], [5.436, 1.722, 20.206], [2.042, 6.73, 22.302], [8.643, 10.278, 12.053], [0.461, 1.294, 18.183], [3.44, 4.215, 17.907], [9.043, 8.1, 23.775], [9.042, 10.541, 23.834], [7.045, 3.047, 19.632], [6.647, 6.69, 15.101], [1.396, 5.262, 16.398], [10.794, 2.892, 21.824], [8.816, 0.421, 18.167], [10.838, 8.2, 19.748], [3.887, 3.105, 19.71], [9.743, 9.749, 16.79], [5.544, 1.481, 22.304], [3.794, 8.144, 21.82], [2.043, 5.29, 23.83], [5.542, 5.29, 23.831], [3.557, 8.575, 16.422], [2.043, 1.481, 22.306], [9.044, 2.85, 23.779], [7.594, 7.336, 17.97], [4.587, 8.212, 12.9], [9.039, 5.29, 23.833], [7.292, 5.617, 22.017], [10.81, 7.027, 18.168], [7.296, 8.145, 21.819], [2.042, 8.099, 23.773], [7.295, 0.369, 22.016], [2.044, 10.54, 23.832], [3.74, 8.061, 19.591], [10.792, 4.144, 23.408], [3.974, 7.034, 15.041], [5.581, 7.427, 20.081], [9.11, 7.024, 20.18], [9.045, 1.482, 22.307], [10.791, 5.617, 22.019], [5.303, 5.922, 14.665], [10.512, 4.436, 18.658], [2.026, 9.941, 16.812], [2.156, 8.628, 14.538], [7.109, 2.208, 16.467], [7.501, 8.659, 15.977], [5.786, 2.887, 17.686], [9.755, 8.82, 13.979], [7.654, 3.077, 15.261], [2.076, 4.096, 19.963], [10.618, 0.846, 11.753], [5.417, 0.585, 18.065], [2.035, 9.512, 19.433], [2.514, 6.021, 13.231], [3.235, 7.058, 17.839], [5.712, 5.703, 18.075], [5.334, 1.739, 15.5], [5.054, 4.622, 15.708], [1.982, 0.52, 18.419], [2.942, 7.695, 13.317]]}, "run_times": ["melt and quench of 2 cells with the learned potential PET-MAD, 64 runs (164 atoms): 2,254 to 5,257 s each on 4 vCPUs (AMD EPYC, Intel Xeon).", "r²SCAN relaxation, 126 runs (164 atoms): 85 to 1,202 s each on 16 vCPUs (AMD EPYC, Intel Xeon).", "HSE06 single point, 4 runs (164 atoms): 884 to 1,703 s each on 16 vCPUs (Intel Xeon)."]}